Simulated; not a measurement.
{"series": "Al on Zr's site in different crystals", "what_changes": "the host, in order of its band gap", "about": "These values are gathered from the members' own records, and the series may have further members that aren't given here. A pair of members is compared in the methods that have both. The methods disagree on it if two put it in opposite orders, each by more than any stated margin, and it's otherwise too close to tell if one is within that margin. Signs are counted likewise. A percentage is null where the mean size is within the margin. Agreement between methods doesn't show that they're right.", "quantities": [{"quantity": "the donor level, at which it stops being positive, in eV below the conduction-band bottom", "methods_and_checks": ["Each member is one guest atom in a supercell at one k-point, corrected for the cell's size, and usually by a larger cell in r²SCAN, which in narrow gaps has four. With VASP its structures were searched for in PBEsol and relaxed in r²SCAN, with rVV10 where that is named. The hybrids HSE06 and DD-RSH-CAM, in our DFT code, start mainly from those and from each other's, and r²SCAN's levels are set against HSE06's band edges, so the three aren't independent. Spin–orbit coupling is left out. Where an element has several sites, members may be on different ones. A value that isn't settled is left out, and the members' own records have further doubts. On 104 measured levels r²SCAN was 14% of the gap off on average, which passed our mark. It missed on 3d metals on a site and in Ge. On 105 measured levels HSE06 was 13% of the gap off on average, which passed our mark. It missed on 3d metals on a site, on interstitials and in Ge. On 98 measured levels DD-RSH-CAM was 16% of the gap off on average, which passed our mark. It missed on 3d metals on a site, on interstitials, in Ge, on single acceptors, on interstitial hydrogen and on 3d metals. The tests of the method as it's run here weren't blind: the calculation, and our rules for which values count, were refined after results on those cases had been seen, though nothing was fitted to them. In earlier blind tests against measurement, all three passed our mark on hydrogen and missed it on single donors, and r²SCAN passed it on 3d metals and missed it on single acceptors. A level in the gap is never negative, so the tally of signs says nothing here."], "members": [{"member": "Pb2ZrTiO6 (R3m)", "note": "It is (+1/−1) in r²SCAN. It is (+3/−1) in HSE06. It is (+2/−1) in DD-RSH-CAM.", "r²SCAN": 3.58, "HSE06": 3.45, "DD-RSH-CAM": 3.53}, {"member": "ZrO2 (P2_1/c)", "note": "It is (+1/−1) in each method. It was also given starting structures that our other runs suggested, which other members may have lacked.", "r²SCAN": 4.07, "HSE06": 3.96, "DD-RSH-CAM": 4.25}, {"member": "HfZrO4 (Cmmm)", "note": "It is (+1/−1) in HSE06. It is (+2/0) in DD-RSH-CAM. It isn't settled in r²SCAN.", "HSE06": 4.63, "DD-RSH-CAM": 5.03}, {"member": "HfZrO4 (P-1)", "note": "It is (+1/−1) in HSE06 and DD-RSH-CAM. It isn't settled in r²SCAN.", "HSE06": 4.2, "DD-RSH-CAM": 4.5}, {"member": "ZrO2 (Pca2_1)", "note": "It is (+1/−1) in each method.", "r²SCAN": 4.28, "HSE06": 4.15, "DD-RSH-CAM": 4.38}, {"member": "HfZrO4 (P2_1)", "note": "It is (+1/−1) in each method.", "r²SCAN": 4.53, "HSE06": 4.4, "DD-RSH-CAM": 4.66}, {"member": "ZrO2 (P4_2/nmc)", "note": "It is (+1/−1) in each method.", "r²SCAN": 4.28, "HSE06": 4.14, "DD-RSH-CAM": 4.41}, {"member": "ZrSiO4 (I4_1/amd)", "note": "It is (+1/−1) in HSE06 and DD-RSH-CAM. It isn't settled in r²SCAN.", "HSE06": 5.43, "DD-RSH-CAM": 5.88}], "agreement": {"margin": 0.05, "all methods": {"on_each_member's_sign": {"agree": 8, "disagree": 0}, "on_each_pair's_order": {"agree": 26, "disagree": 0, "too_close_to_tell": 2}}, "DD-RSH-CAM against HSE06": {"on_each_member's_sign": {"agree": 8, "disagree": 0}, "on_each_pair's_order": {"agree": 26, "disagree": 0, "too_close_to_tell": 2}, "mean_difference": 0.285, "mean_absolute_difference_as_percent_of_the_mean_size": 6.6, "mean_absolute_difference_in_changes_between_members_as_percent_of_their_mean_size": 19.8}, "r²SCAN against HSE06": {"on_each_member's_sign": {"agree": 5, "disagree": 0}, "on_each_pair's_order": {"agree": 9, "disagree": 0, "too_close_to_tell": 1}, "mean_difference": 0.128, "mean_absolute_difference_as_percent_of_the_mean_size": 3.2, "mean_absolute_difference_in_changes_between_members_as_percent_of_their_mean_size": 2.9}}}, {"quantity": "the acceptor level, at which it turns negative, in eV above the valence-band top", "methods_and_checks": ["Each member is one guest atom in a supercell at one k-point, corrected for the cell's size, and usually by a larger cell in r²SCAN, which in narrow gaps has four. With VASP its structures were searched for in PBEsol and relaxed in r²SCAN, with rVV10 where that is named. The hybrids HSE06 and DD-RSH-CAM, in our DFT code, start mainly from those and from each other's, and r²SCAN's levels are set against HSE06's band edges, so the three aren't independent. Spin–orbit coupling is left out. Where an element has several sites, members may be on different ones. A value that isn't settled is left out, and the members' own records have further doubts. On 104 measured levels r²SCAN was 14% of the gap off on average, which passed our mark. It missed on 3d metals on a site and in Ge. On 105 measured levels HSE06 was 13% of the gap off on average, which passed our mark. It missed on 3d metals on a site, on interstitials and in Ge. On 98 measured levels DD-RSH-CAM was 16% of the gap off on average, which passed our mark. It missed on 3d metals on a site, on interstitials, in Ge, on single acceptors, on interstitial hydrogen and on 3d metals. The tests of the method as it's run here weren't blind: the calculation, and our rules for which values count, were refined after results on those cases had been seen, though nothing was fitted to them. In earlier blind tests against measurement, all three passed our mark on hydrogen and missed it on single donors, and r²SCAN passed it on 3d metals and missed it on single acceptors. A level in the gap is never negative, so the tally of signs says nothing here."], "members": [{"member": "Pb2ZrTiO6 (R3m)", "note": "It is (+1/−1) in r²SCAN. It is (+3/−1) in HSE06. It is (+2/−1) in DD-RSH-CAM.", "r²SCAN": 0.29, "HSE06": 0.46, "DD-RSH-CAM": 0.88}, {"member": "ZrO2 (P2_1/c)", "note": "It is (+1/−1) in each method. It was also given starting structures that our other runs suggested, which other members may have lacked.", "r²SCAN": 1.14, "HSE06": 1.32, "DD-RSH-CAM": 2.08}, {"member": "HfZrO4 (Cmmm)", "note": "It is (+1/−1) in HSE06. It rests on a trapped carrier's orbital in r²SCAN.", "r²SCAN": 0.99, "HSE06": 0.73, "DD-RSH-CAM": 1.74}, {"member": "HfZrO4 (P-1)", "note": "It is (+1/−1) in HSE06 and DD-RSH-CAM. It rests on a trapped carrier's orbital in r²SCAN.", "r²SCAN": 1.2, "HSE06": 1.25, "DD-RSH-CAM": 2.03}, {"member": "ZrO2 (Pca2_1)", "note": "It is (+1/−1) in each method.", "r²SCAN": 1.22, "HSE06": 1.38, "DD-RSH-CAM": 2.09}, {"member": "HfZrO4 (P2_1)", "note": "It is (+1/−1) in each method.", "r²SCAN": 1.17, "HSE06": 1.33, "DD-RSH-CAM": 2.06}, {"member": "ZrO2 (P4_2/nmc)", "note": "It is (+1/−1) in each method.", "r²SCAN": 1.43, "HSE06": 1.56, "DD-RSH-CAM": 2.23}, {"member": "ZrSiO4 (I4_1/amd)", "note": "It is (+1/−1) in HSE06 and DD-RSH-CAM. It rests on a trapped carrier's orbital in r²SCAN.", "r²SCAN": 1.25, "HSE06": 1.03, "DD-RSH-CAM": 2.12}], "agreement": {"margin": 0.05, "all methods": {"on_each_member's_sign": {"agree": 8, "disagree": 0}, "on_each_pair's_order": {"agree": 18, "disagree": 4, "too_close_to_tell": 6}}, "HSE06 against r²SCAN": {"on_each_member's_sign": {"agree": 8, "disagree": 0}, "on_each_pair's_order": {"agree": 19, "disagree": 3, "too_close_to_tell": 6}, "mean_difference": 0.0463, "mean_absolute_difference_as_percent_of_the_mean_size": 15.3, "mean_absolute_difference_in_changes_between_members_as_percent_of_their_mean_size": 56.4}, "DD-RSH-CAM against r²SCAN": {"on_each_member's_sign": {"agree": 8, "disagree": 0}, "on_each_pair's_order": {"agree": 19, "disagree": 0, "too_close_to_tell": 9}, "mean_difference": 0.818, "mean_absolute_difference_as_percent_of_the_mean_size": 75.3, "mean_absolute_difference_in_changes_between_members_as_percent_of_their_mean_size": 35.6}}}, {"quantity": "formation energy from the elements at 0 K, with the Fermi level in mid-gap, in eV", "methods_and_checks": ["The guest comes from its element at 0 K, and any atom that it replaces returns to its own, so no compound limits their chemical potentials. The Fermi level is in the middle of HSE06's gap, and each method has its own lowest charge there. The elements have r²SCAN's structures and magnetic orders in each method, but for weak moments and moves worth under 0.05 eV, and any change that r²SCAN found in a larger supercell is added in each. Unless it's noted otherwise, the r²SCAN and rev-vdW-DF2 values are VASP's, shifted by our DFT code's difference from it on single points in r²SCAN. The HSE06 value comes from the same code and supercells as its levels, with no dispersion forces. The rev-vdW-DF2 value comes from single points in VASP on r²SCAN's structures and spins, at each charge within 0.5 eV of the lowest in r²SCAN. HSE06's and rev-vdW-DF2's formation energies haven't been checked against measurements."], "members": [{"member": "Pb2ZrTiO6 (R3m)", "note": "HSE06's value rests on elemental Zr, and a hybrid is poorly suited to a metal with partly filled d bands.", "r²SCAN": 2.35, "HSE06": 2.49, "rev-vdW-DF2": 2.04}, {"member": "ZrO2 (P2_1/c)", "note": "HSE06's value rests on elemental Zr, and a hybrid is poorly suited to a metal with partly filled d bands. It was also given starting structures that our other runs suggested, which other members may have lacked.", "r²SCAN": 3.7, "HSE06": 3.82, "rev-vdW-DF2": 3.33}, {"member": "HfZrO4 (Cmmm)", "note": "HSE06's value rests on elemental Zr, and a hybrid is poorly suited to a metal with partly filled d bands.", "r²SCAN": 2.92, "HSE06": 3.12, "rev-vdW-DF2": 2.51}, {"member": "HfZrO4 (P-1)", "note": "HSE06's value rests on elemental Zr, and a hybrid is poorly suited to a metal with partly filled d bands.", "r²SCAN": 3.6, "HSE06": 3.7, "rev-vdW-DF2": 3.25}, {"member": "ZrO2 (Pca2_1)", "note": "HSE06's value rests on elemental Zr, and a hybrid is poorly suited to a metal with partly filled d bands.", "r²SCAN": 3.47, "HSE06": 3.54, "rev-vdW-DF2": 3.11}, {"member": "HfZrO4 (P2_1)", "note": "HSE06's value rests on elemental Zr, and a hybrid is poorly suited to a metal with partly filled d bands.", "r²SCAN": 3.37, "HSE06": 3.44, "rev-vdW-DF2": 3.06}, {"member": "ZrO2 (P4_2/nmc)", "note": "HSE06's value rests on elemental Zr, and a hybrid is poorly suited to a metal with partly filled d bands.", "r²SCAN": 3.08, "HSE06": 3.19, "rev-vdW-DF2": 2.77}, {"member": "ZrSiO4 (I4_1/amd)", "note": "HSE06's value rests on elemental Zr, and a hybrid is poorly suited to a metal with partly filled d bands.", "r²SCAN": 4.34, "HSE06": 4.45, "rev-vdW-DF2": 3.86}], "agreement": {"margin": 0.1, "all methods": {"on_each_member's_sign": {"agree": 8, "disagree": 0}, "on_each_pair's_order": {"agree": 25, "disagree": 0, "too_close_to_tell": 3}}, "HSE06 against r²SCAN": {"on_each_member's_sign": {"agree": 8, "disagree": 0}, "on_each_pair's_order": {"agree": 25, "disagree": 0, "too_close_to_tell": 3}, "mean_difference": 0.115, "mean_absolute_difference_as_percent_of_the_mean_size": 3.4, "mean_absolute_difference_in_changes_between_members_as_percent_of_their_mean_size": 6.8}, "rev-vdW-DF2 against r²SCAN": {"on_each_member's_sign": {"agree": 8, "disagree": 0}, "on_each_pair's_order": {"agree": 26, "disagree": 0, "too_close_to_tell": 2}, "mean_difference": -0.363, "mean_absolute_difference_as_percent_of_the_mean_size": 10.8, "mean_absolute_difference_in_changes_between_members_as_percent_of_their_mean_size": 9.6}}}]}